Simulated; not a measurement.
{"material": "amorphous Ta₇₃Ti₁₉Zr₈ oxide", "nominal_atomic_percent": {"O": 70.28, "Ta": 21.69, "Ti": 5.65, "Zr": 2.38}, "how_its_cells_were_made": "The learned potential PET-MAD-S 1.6 cooled 6 melts of about 101 atoms (starting temperature 3900 to 4500 K) at 87 to 99 K/ps, with its pressure corrected to DFT's, to 45% of their starting temperature, and then to 300 K in a few ps. VASP, in r²SCAN+rVV10 without spin, then relaxed each glass's atoms and volume at 0 K. Springs kept the hot anions from pairing. So fast a quench leaves more disorder than a real glass has, and the composition may really crystallise or unmix.", "cell": "Number 4 of 6. One cell's values scatter about the glass's.", "atoms_in_the_cell": {"O": 71, "Ta": 22, "Ti": 6, "Zr": 2}, "structure": {"method": "A learned potential's quench, last relaxed in r²SCAN+rVV10 by our DFT code.", "cubic_cell_side_angstrom": 11.161, "positions_angstrom": {"O": [[0.81, 3.55, 5.16], [0.37, 7.27, 2.46], [4.6, 10.89, 5.49], [7.92, 7.26, 10.32], [7.51, 0.88, 1.75], [7.87, 7.55, 7.52], [1.77, 6.14, 5.17], [6.18, 5.86, 0.74], [7.1, 3.89, 3.97], [8.15, 5.5, 2.14], [0.04, 10.82, 6.87], [10.18, 7.38, 7.14], [7.0, 8.33, 1.6], [1.82, 5.92, 0.31], [2.31, 2.61, 0.8], [10.5, 8.92, 0.7], [1.45, 0.18, 0.81], [3.07, 6.58, 2.65], [10.12, 1.98, 7.98], [6.4, 9.45, 10.33], [2.18, 9.33, 2.82], [9.1, 2.39, 2.71], [9.44, 5.62, 9.29], [0.67, 8.68, 4.91], [8.45, 2.24, 5.1], [4.06, 5.1, 10.27], [2.65, 1.23, 9.6], [5.98, 2.21, 6.1], [10.82, 10.43, 3.05], [7.0, 8.41, 5.33], [2.63, 2.47, 3.47], [5.57, 2.52, 2.82], [0.08, 4.78, 7.55], [0.09, 0.29, 9.66], [4.8, 1.82, 0.24], [6.76, 4.7, 9.66], [10.54, 4.48, 3.14], [7.86, 5.9, 5.63], [8.22, 0.76, 10.35], [10.34, 6.51, 4.77], [7.31, 3.48, 1.06], [9.36, 9.5, 5.44], [11.04, 1.32, 4.7], [9.03, 9.58, 8.99], [2.99, 2.14, 6.4], [3.85, 0.38, 2.59], [1.81, 8.56, 0.48], [8.42, 3.75, 7.66], [5.46, 7.0, 8.73], [5.24, 9.23, 3.35], [5.7, 0.68, 8.89], [11.15, 7.63, 9.58], [9.66, 4.23, 5.53], [10.09, 6.11, 0.77], [3.49, 5.04, 7.23], [5.86, 6.26, 3.35], [4.2, 4.32, 4.94], [1.97, 11.11, 4.77], [4.58, 3.15, 8.55], [4.34, 4.32, 1.78], [9.07, 3.45, 10.48], [0.44, 3.19, 9.78], [7.06, 0.19, 4.35], [8.06, 0.24, 7.56], [6.06, 9.72, 7.59], [4.9, 7.06, 6.0], [6.02, 4.6, 6.98], [8.61, 7.62, 3.58], [10.52, 1.7, 0.64], [3.22, 8.43, 4.82], [4.42, 7.61, 0.34]], "Ta": [[3.66, 5.94, 0.75], [1.79, 1.87, 4.95], [10.1, 0.14, 8.25], [7.67, 4.06, 5.99], [1.89, 7.56, 3.72], [4.47, 3.34, 6.58], [6.25, 4.55, 2.32], [8.91, 7.59, 5.65], [3.84, 2.13, 1.9], [8.72, 2.0, 0.66], [9.83, 6.14, 2.76], [6.05, 7.9, 7.21], [10.07, 3.79, 8.73], [7.32, 1.79, 3.4], [7.21, 10.74, 9.28], [0.46, 7.31, 0.21], [0.74, 9.85, 1.55], [6.62, 7.94, 3.42], [11.02, 10.29, 4.94], [1.12, 1.7, 10.74], [9.38, 7.56, 8.9], [3.7, 10.13, 4.03]], "Ti": [[4.37, 1.69, 9.67], [0.14, 5.15, 5.81], [3.58, 5.87, 5.67], [6.26, 7.81, 0.07], [10.08, 2.91, 4.27], [5.27, 5.06, 8.9]], "Zr": [[8.15, 5.28, 11.08], [6.43, 0.21, 6.21]]}}, "density": {"method": "The volume that VASP's r²SCAN+rVV10 gave after the learned potential's quench.", "known_error": "It was 4% from the measured density (root mean square) in 45 oxide glasses and dense films.", "g_per_cm3": 6.67}, "thermal_conductivity": {"method": "Calculated by the harmonic theory of Allen and Feldman, in r²SCAN+rVV10 without spin, by our plane-wave PAW DFT code. That relaxed the cell's atoms again at its volume, to 0.003 eV/Å, and found its force constants by perturbation theory, at 500 eV and Γ. They were interpolated to 4×4×4 wavevectors, with the long-ranged forces of the Born charges. A mode's diffusivity sums its couplings to the others by the heat flux, and we gave that sum's delta function a Gaussian's standard deviation of 1.1 meV, which is four spacings of the lower half of the modes. The modes have Bose–Einstein statistics, and the structure is frozen at every temperature. Anharmonicity, the long free paths of sound waves, any electrons' heat and a film's interfaces are left out.", "known_error": "It usually reads low, and it failed its check on films. For about 55 bulk oxide glasses at room temperature, it gave a median 0.8 of the measured value, and 0.65 to 1.1 for eight in ten. About a quarter of those were measured as diffusivities, which we multiplied by our own heat capacities. For 19 oxide and nitride films the median was 0.8 too, but that range was 0.5 to 1.6, and it predicted the changes between one laboratory's films no better than assuming none. In–Zn and In–Ga–Zn oxides read 0.45 to 0.75, and no oxide of Hf or Zr could be checked. Other temperatures are nearly unchecked, and the cold values can be much lower still, as Si₃N₄'s was at 100 K.", "cautions": ["Some of these results are doubtful; see the notes after them."], "at_300_k_w_per_m_k": 0.712, "along_x_y_and_z_at_300_k_w_per_m_k": [0.694, 0.698, 0.742], "by_temperature_w_per_m_k": {"100 K": 0.355, "150 K": 0.486, "200 K": 0.584, "250 K": 0.657, "300 K": 0.712, "400 K": 0.784, "500 K": 0.826, "600 K": 0.853}, "notes_on_the_results": {"cautions": ["In this cell, some interpolated modes away from Γ are imaginary, and are left out."]}}, "dielectric_response": {"method": "Perturbation theory in r²SCAN+rVV10 by our DFT code, on a shifted 2×2×2 mesh, with the ions' part from the harmonic modes at Γ. One soft mode can dominate that part in a cell.", "known_error": "These weren't themselves checked against measurements. In 356 oxide cells both constants were a median 2% above those of a method in VASP, whose static constant erred by about 25% against measured oxides. That one was 1.6 to 1.8 times too high for five of nine films with much La or Zr, and only 0.4 to 0.6 of the four highest measured constants, those of Nb₂O₅, SrTa₂O₆, LaLuO₃ and a bismuth borate.", "electronic_dielectric_constant": 4.4, "static_dielectric_constant": 20.7, "mean_born_charges_e": {"O": -2.53, "Ta": 6.36, "Ti": 4.84, "Zr": 5.45}}, "run_times": ["r²SCAN+rVV10 relaxation, perturbation theory with a field and Allen–Feldman sums in our DFT code (101 atoms): 684 s on 16 vCPUs (AMD EPYC)."]}